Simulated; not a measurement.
{"material": "amorphous Si₀.₆Al₀.₄O₁.₈ on monolayer MoSe₂", "family": "amorphous insulators on monolayer channels", "design": {"channel": "MoSe2", "host": "Si", "guest": "Al", "share": 0.4, "nitrogen": 0}, "what": "one periodic stack of amorphous Si₀.₆Al₀.₄O₁.₈ and monolayer MoSe₂, with two interfaces", "formula": "Al20Mo12H8O94Se24Si30", "method": "A stack is periodic, with one perfect trigonal prismatic sheet of 12 formula units between the two faces of a film of the insulator. The film was melted and quenched alone by the learned potential PET-MAD, with every mass set to 25 u, and four hydrogens on each face, which extra anions balance (two H₂O in an oxide). Restraints kept it within 21 Å, the anions apart, and each hydrogen on an anion near its face. That potential, with D3's dispersion, laid the sheet on the film and set the stack's height. Then r²SCAN+rVV10 relaxed its atoms for up to about eight steps at Γ, and r²SCAN at one other k-point lined up the sheet and the film's middle by the potentials at their atoms. The insulator's edges are medians over 6 cells of the glass alone, which PET-MAD quenched and r²SCAN relaxed. They are from PBE0 with 1/ε∞ of exact exchange, in one snapshot of PET-MAD's zero-point and 300 K vibrations. The sheet is cut from the 2H crystal, as r²SCAN+rVV10 relaxes that. Its edges are the free sheet's in HSE06, each moved as spin–orbit coupling moves r²SCAN's. The code is our DFT code, but for the crystal, the spin–orbit shifts and the glass's ε∞, which are VASP's.", "check_against_measurements": {"summary": "This method failed its check, against 20 barriers for holes by photoemission on MoS₂ and WS₂ of one or more layers. A change of insulator was 1.31 eV off (root mean square), where 0.5 was allowed and predicting no change gives 1.28. The values were 1.0 eV off, and the worst, one each of TiO₂ and ZnO, 2.5 eV. Three changes of channel on silica were 0.95 eV off, against 0.57. Six conduction edges by internal photoemission were from 0.4 eV too low to 1.4 eV too high. These figures are from before hydrogen was tethered to the anions in the melt. The channel's gap, which the barrier for electrons subtracts, is unchecked, as are the density, the permittivity and the bonds.", "properties": {}}, "caveats": ["The barriers rest on the dipoles of the film's faces, which the potential and the assumed amount of hydrogen set, and the standard errors leave that out. The potential feels no long-range field, and nothing keeps a film unpolarised. So a stack's barriers are for the film's middle, between faces whose own can differ by 2 eV. An insulator that is grown on a sheet may meet it quite differently, and its screening of the sheet's gap isn't included.", "A stack has a gap if r²SCAN gives it over 0.3 eV at its one k-point. The others are averaged in, and the mean is unsound if they are the majority.", "By our own rule, a cell is partly crystallised if its cations' strongest Bragg peak is over half a perfect crystal's. Glassy ones have 0.15 to 0.4 of it, and some lie between.", "The hybrid's gaps of these glasses can miss those of real films by about 2 eV either way. Silica's is 9.9 eV against a measured 8.9 (Afanas'ev and Stesmans, 2000).", "The quick quench leaves defects in some films, such as molecules of water, or silicon with under four anions."], "this_stack": {"electron_barrier_ev": 2.529, "hole_barrier_ev": 4.377, "r2scan_gap_at_one_k_point_ev": 2.004}, "mean_of_all_stacks": {"electron_barrier_ev": 2.117, "hole_barrier_ev": 4.793, "percent_with_a_gap": 100.0}, "partly_crystallised": false, "strongest_bragg_peak_of_the_cations": 0.339, "closest_pair_across_without_hydrogen": {"atoms": "Se–O", "angstrom": 3.04}, "hydrogens_on_no_anion": 0, "oxygens_with_two_or_more_hydrogens": 0, "silicons_with_under_four_anions": 0, "quench_ps": 14.1, "structure_from_learned_potential": {"lattice_angstrom": [[11.46, 0.0, 0.0], [-5.73, 9.924, 0.0], [0.0, 0.0, 29.153]], "sites_fractional": [["Mo", 0.1712, 0.6656, 0.0572], ["Se", 0.839, 0.3338, 0.0008], ["Se", 0.8367, 0.3307, 0.1142], ["Mo", 0.3368, 0.9985, 0.0564], ["Se", 0.004, 0.6657, 0.001], ["Se", 0.0059, 0.6668, 0.1144], ["Mo", 0.1703, 0.1652, 0.0575], ["Se", 0.8376, 0.8321, 0.0009], ["Se", 0.8381, 0.8336, 0.1146], ["Mo", 0.3373, 0.4988, 0.0577], ["Se", 0.0043, 0.1659, 0.0008], ["Se", 0.004, 0.166, 0.1141], ["Mo", 0.5048, 0.8332, 0.0569], ["Se", 0.1714, 0.4988, 0.0007], ["Se", 0.1716, 0.4998, 0.1145], ["Mo", 0.5045, 0.3332, 0.0568], ["Se", 0.1694, 0.9988, 0.0002], ["Se", 0.1725, 0.9995, 0.1138], ["Mo", 0.6723, 0.6663, 0.0579], ["Se", 0.3364, 0.332, 0.0008], ["Se", 0.3378, 0.3322, 0.1142], ["Mo", 0.8379, 0.9992, 0.0574], ["Se", 0.505, 0.666, 0.0013], ["Se", 0.5044, 0.6668, 0.1142], ["Mo", 0.6714, 0.166, 0.0568], ["Se", 0.3374, 0.8317, 0.9999], ["Se", 0.3381, 0.8327, 0.1128], ["Mo", 0.839, 0.4995, 0.0581], ["Se", 0.5048, 0.1667, 0.9997], ["Se", 0.5031, 0.1655, 0.1124], ["Mo", 0.0044, 0.8328, 0.0577], ["Se", 0.674, 0.5005, 0.0014], ["Se", 0.6704, 0.4984, 0.1143], ["Mo", 0.0049, 0.3328, 0.0576], ["Se", 0.672, 0.9995, 0.0003], ["Se", 0.6705, 0.9996, 0.1136], ["O", 0.1187, 0.2784, 0.4394], ["O", 0.3146, 0.3234, 0.6595], ["O", 0.9862, 0.0687, 0.2251], ["Al", 0.0229, 0.6669, 0.3877], ["O", 0.7798, 0.2535, 0.4006], ["O", 0.746, 0.0881, 0.6074], ["O", 0.5006, 0.506, 0.5801], ["O", 0.3555, 0.4538, 0.5006], ["O", 0.439, 0.4228, 0.4156], ["O", 0.2566, 0.7008, 0.7184], ["Al", 0.4886, 0.1998, 0.6187], ["Al", 0.9118, 0.3992, 0.3829], ["O", 0.9885, 0.528, 0.427], ["O", 0.3687, 0.6281, 0.5577], ["Al", 0.147, 0.0995, 0.7315], ["O", 0.6548, 0.5002, 0.3681], ["O", 0.6124, 0.36, 0.6007], ["O", 0.6891, 0.7823, 0.3484], ["Si", 0.6349, 0.5078, 0.5988], ["O", 0.4774, 0.0958, 0.2742], ["O", 0.6147, 0.9766, 0.5326], ["Al", 0.8787, 0.8224, 0.7633], ["O", 0.5524, 0.2124, 0.7701], ["O", 0.6703, 0.9672, 0.395], ["O", 0.2584, 0.5653, 0.3369], ["O", 0.9345, 0.3492, 0.6067], ["Si", 0.067, 0.2496, 0.3841], ["O", 0.3661, 0.9781, 0.7366], ["Si", 0.7543, 0.5084, 0.3268], ["O", 0.0469, 0.4077, 0.4944], ["Al", 0.3892, 0.8458, 0.7467], ["O", 0.0331, 0.924, 0.7361], ["O", 0.757, 0.8636, 0.772], ["Si", 0.1748, 0.8027, 0.5305], ["O", 0.0273, 0.5641, 0.6734], ["O", 0.4736, 0.2063, 0.6818], ["Al", 0.457, 0.4192, 0.8654], ["Si", 0.1056, 0.5449, 0.4652], ["O", 0.9408, 0.7524, 0.3989], ["O", 0.4968, 0.662, 0.7839], ["Si", 0.9223, 0.832, 0.441], ["O", 0.6282, 0.4707, 0.495], ["O", 0.5941, 0.0919, 0.4577], ["O", 0.3326, 0.4229, 0.7439], ["O", 0.6224, 0.7043, 0.705], ["O", 0.3356, 0.4502, 0.8391], ["Al", 0.165, 0.6157, 0.771], ["Si", 0.2825, 0.6538, 0.3833], ["Al", 0.064, 0.8871, 0.6752], ["O", 0.6281, 0.1449, 0.2009], ["O", 0.3228, 0.1846, 0.7447], ["O", 0.7653, 0.2329, 0.5312], ["Al", 0.5091, 0.3495, 0.4597], ["Si", 0.493, 0.0305, 0.2282], ["O", 0.028, 0.3558, 0.3658], ["O", 0.4999, 0.2871, 0.8606], ["O", 0.9264, 0.8095, 0.6423], ["O", 0.1429, 0.6819, 0.4924], ["O", 0.6685, 0.7863, 0.2596], ["O", 0.4291, 0.2895, 0.3324], ["Si", 0.3422, 0.5281, 0.3005], ["O", 0.8503, 0.7229, 0.4836], ["Si", 0.5845, 0.8365, 0.3624], ["O", 0.0707, 0.8896, 0.2293], ["Si", 0.4375, 0.1361, 0.7329], ["Al", 0.0384, 0.4323, 0.6509], ["O", 0.1737, 0.0914, 0.2848], ["O", 0.913, 0.8996, 0.2953], ["O", 0.8304, 0.1053, 0.4682], ["O", 0.1419, 0.4568, 0.7743], ["Al", 0.2933, 0.3562, 0.4524], ["O", 0.3273, 0.1564, 0.5994], ["O", 0.463, 0.5322, 0.3324], ["O", 0.3007, 0.8152, 0.5604], ["O", 0.5985, 0.6748, 0.5125], ["O", 0.4458, 0.7429, 0.3901], ["Si", 0.1744, 0.6959, 0.6708], ["O", 0.2677, 0.3808, 0.2779], ["Si", 0.0193, 0.0892, 0.5603], ["O", 0.5166, 0.8994, 0.2289], ["O", 0.1943, 0.2542, 0.3618], ["Si", 0.6097, 0.7825, 0.7495], ["Si", 0.3564, 0.7355, 0.5892], ["O", 0.8104, 0.6572, 0.7358], ["Si", 0.1595, 0.3624, 0.7381], ["O", 0.0931, 0.2053, 0.7501], ["Si", 0.6769, 0.5988, 0.7006], ["O", 0.248, 0.6529, 0.6307], ["Al", 0.9229, 0.7836, 0.5843], ["Al", 0.8747, 0.5947, 0.7846], ["Si", 0.5338, 0.8016, 0.2646], ["O", 0.1061, 0.1476, 0.5128], ["O", 0.9008, 0.7508, 0.8146], ["O", 0.1041, 0.1717, 0.6043], ["O", 0.2274, 0.9505, 0.5099], ["O", 0.8991, 0.5299, 0.3493], ["Al", 0.0134, 0.2405, 0.4905], ["O", 0.038, 0.6454, 0.777], ["Si", 0.8116, 0.0119, 0.4194], ["O", 0.6928, 0.5814, 0.6472], ["O", 0.541, 0.871, 0.314], ["Si", 0.7102, 0.6259, 0.5088], ["O", 0.2311, 0.5644, 0.4315], ["O", 0.1927, 0.7262, 0.3778], ["Si", 0.5906, 0.9946, 0.5879], ["O", 0.1157, 0.3772, 0.6872], ["O", 0.3139, 0.7517, 0.8001], ["Si", 0.6209, 0.1831, 0.4106], ["O", 0.9359, 0.1011, 0.3865], ["O", 0.9402, 0.1752, 0.5485], ["O", 0.4066, 0.648, 0.2624], ["Al", 0.5358, 0.2093, 0.3184], ["O", 0.6847, 0.3625, 0.3031], ["O", 0.3572, 0.984, 0.1975], ["O", 0.7685, 0.449, 0.8104], ["O", 0.1789, 0.8348, 0.6663], ["O", 0.7607, 0.6265, 0.5643], ["Si", 0.6931, 0.1003, 0.4972], ["Si", 0.4946, 0.4346, 0.3628], ["Al", 0.1941, 0.0659, 0.4847], ["Si", 0.7609, 0.7748, 0.3006], ["O", 0.1585, 0.0685, 0.6719], ["Si", 0.2334, 0.1855, 0.6313], ["O", 0.5189, 0.0782, 0.5988], ["Si", 0.036, 0.9894, 0.2598], ["Al", 0.41, 0.3361, 0.7063], ["O", 0.0449, 0.7535, 0.5625], ["O", 0.5365, 0.1164, 0.3651], ["O", 0.9336, 0.9315, 0.5609], ["O", 0.0622, 0.966, 0.4489], ["Si", 0.4184, 0.5011, 0.7913], ["O", 0.5483, 0.8762, 0.7381], ["Al", 0.6016, 0.3476, 0.8056], ["O", 0.3333, 0.2254, 0.4684], ["O", 0.5049, 0.8438, 0.6093], ["O", 0.5307, 0.4575, 0.8067], ["O", 0.5877, 0.2957, 0.4258], ["O", 0.8089, 0.877, 0.4345], ["Si", 0.4542, 0.5645, 0.5366], ["O", 0.7753, 0.6387, 0.2971], ["Si", 0.8428, 0.2201, 0.5769], ["Al", 0.2604, 0.2466, 0.3094], ["O", 0.5246, 0.501, 0.9151], ["O", 0.5717, 0.454, 0.7205], ["H", 0.0316, 0.1649, 0.2288], ["H", 0.2749, 0.9614, 0.2138], ["H", 0.6604, 0.2335, 0.2135], ["H", 0.0012, 0.8249, 0.2097], ["H", 0.3722, 0.7285, 0.8168], ["H", 0.9876, 0.7908, 0.8292], ["H", 0.5135, 0.2417, 0.886], ["H", 0.5033, 0.5665, 0.9267]]}, "structure_after_r2scan": {"lattice_angstrom": [[11.46, 0.0, 0.0], [-5.73, 9.924, 0.0], [0.0, 0.0, 29.153]], "sites_fractional": [["Mo", 0.1768, 0.6677, 0.0524], ["Se", 0.8433, 0.3351, 0.9957], ["Se", 0.8424, 0.3331, 0.1099], ["Mo", 0.3422, 0.0007, 0.052], ["Se", 0.0093, 0.6674, 0.9959], ["Se", 0.0107, 0.6686, 0.1098], ["Mo", 0.1765, 0.1677, 0.0521], ["Se", 0.8426, 0.834, 0.9957], ["Se", 0.8431, 0.8347, 0.11], ["Mo", 0.3423, 0.5008, 0.0525], ["Se", 0.009, 0.1676, 0.9955], ["Se", 0.0102, 0.1676, 0.1094], ["Mo", 0.5099, 0.8358, 0.0527], ["Se", 0.1759, 0.5008, 0.9955], ["Se", 0.1765, 0.5012, 0.1097], ["Mo", 0.5099, 0.3354, 0.0519], ["Se", 0.1753, 0.0004, 0.9952], ["Se", 0.1769, 0.0017, 0.1095], ["Mo", 0.677, 0.6677, 0.0529], ["Se", 0.3428, 0.3349, 0.995], ["Se", 0.343, 0.3343, 0.1092], ["Mo", 0.8426, 0.0007, 0.0526], ["Se", 0.5099, 0.6695, 0.9967], ["Se", 0.5093, 0.6681, 0.1097], ["Mo", 0.6764, 0.1678, 0.0524], ["Se", 0.3429, 0.8341, 0.9953], ["Se", 0.3428, 0.8346, 0.1092], ["Mo", 0.8434, 0.5008, 0.0532], ["Se", 0.5099, 0.1683, 0.995], ["Se", 0.5083, 0.168, 0.1084], ["Mo", 0.0095, 0.8348, 0.0527], ["Se", 0.6791, 0.502, 0.996], ["Se", 0.6757, 0.5003, 0.1099], ["Mo", 0.0097, 0.3346, 0.0526], ["Se", 0.6766, 0.0014, 0.9955], ["Se", 0.6765, 0.0017, 0.1097], ["O", 0.118, 0.2785, 0.4407], ["O", 0.3077, 0.3216, 0.6612], ["O", 0.9782, 0.041, 0.2233], ["Al", 0.0251, 0.6677, 0.3886], ["O", 0.7791, 0.2583, 0.4035], ["O", 0.7437, 0.0893, 0.6083], ["O", 0.5011, 0.5055, 0.5814], ["O", 0.3559, 0.4539, 0.5021], ["O", 0.4379, 0.422, 0.4168], ["O", 0.2516, 0.6997, 0.7203], ["Al", 0.4861, 0.1987, 0.6207], ["Al", 0.9122, 0.4001, 0.384], ["O", 0.9903, 0.5289, 0.4282], ["O", 0.3701, 0.6282, 0.5596], ["Al", 0.1417, 0.0982, 0.7331], ["O", 0.6564, 0.4993, 0.3706], ["O", 0.6112, 0.3583, 0.6023], ["O", 0.6918, 0.7838, 0.3505], ["Si", 0.6354, 0.5069, 0.5998], ["O", 0.4829, 0.1009, 0.2726], ["O", 0.6134, 0.9769, 0.5334], ["Al", 0.873, 0.8223, 0.7646], ["O", 0.5444, 0.2122, 0.7731], ["O", 0.6713, 0.9682, 0.3964], ["O", 0.261, 0.5629, 0.3399], ["O", 0.931, 0.3493, 0.6074], ["Si", 0.067, 0.2485, 0.3853], ["O", 0.3611, 0.9782, 0.7389], ["Si", 0.7554, 0.509, 0.3286], ["O", 0.0473, 0.4084, 0.4962], ["Al", 0.3839, 0.8451, 0.7484], ["O", 0.0284, 0.9226, 0.7377], ["O", 0.7535, 0.8674, 0.771], ["Si", 0.1749, 0.8031, 0.532], ["O", 0.0252, 0.5647, 0.6734], ["O", 0.4714, 0.2059, 0.6837], ["Al", 0.4659, 0.4371, 0.8669], ["Si", 0.1061, 0.5458, 0.4667], ["O", 0.942, 0.7523, 0.4002], ["O", 0.4958, 0.663, 0.7824], ["Si", 0.9222, 0.831, 0.4422], ["O", 0.6284, 0.4686, 0.4954], ["O", 0.5927, 0.09, 0.458], ["O", 0.3259, 0.422, 0.7456], ["O", 0.6217, 0.7088, 0.7035], ["O", 0.3393, 0.4612, 0.841], ["Al", 0.1579, 0.6147, 0.7724], ["Si", 0.2849, 0.654, 0.3854], ["Al", 0.0613, 0.8856, 0.677], ["O", 0.6258, 0.1349, 0.1976], ["O", 0.3178, 0.1853, 0.7458], ["O", 0.7636, 0.233, 0.5315], ["Al", 0.5062, 0.3475, 0.4608], ["Si", 0.4926, 0.0288, 0.2272], ["O", 0.0268, 0.3544, 0.3675], ["O", 0.5007, 0.2988, 0.8653], ["O", 0.9251, 0.8095, 0.6435], ["O", 0.1426, 0.6829, 0.4938], ["O", 0.6685, 0.7858, 0.2615], ["O", 0.4299, 0.289, 0.3336], ["Si", 0.3454, 0.5282, 0.3028], ["O", 0.8506, 0.7212, 0.4847], ["Si", 0.5859, 0.8364, 0.3641], ["O", 0.0803, 0.875, 0.2367], ["Si", 0.4327, 0.1363, 0.7348], ["Al", 0.0312, 0.429, 0.6527], ["O", 0.1746, 0.0909, 0.2843], ["O", 0.9145, 0.8987, 0.2969], ["O", 0.83, 0.1054, 0.4693], ["O", 0.1354, 0.456, 0.7763], ["Al", 0.2926, 0.3575, 0.4536], ["O", 0.3251, 0.1565, 0.6014], ["O", 0.4683, 0.5345, 0.3341], ["O", 0.3004, 0.8141, 0.5617], ["O", 0.5994, 0.6735, 0.5138], ["O", 0.4483, 0.7428, 0.3925], ["Si", 0.1732, 0.6957, 0.6718], ["O", 0.271, 0.3816, 0.2803], ["Si", 0.0157, 0.0875, 0.5613], ["O", 0.5155, 0.8976, 0.2306], ["O", 0.1935, 0.2514, 0.3629], ["Si", 0.6063, 0.7848, 0.7484], ["Si", 0.3575, 0.7361, 0.5907], ["O", 0.805, 0.6574, 0.737], ["Si", 0.1533, 0.3614, 0.7403], ["O", 0.0884, 0.2042, 0.7521], ["Si", 0.6738, 0.6009, 0.7008], ["O", 0.2515, 0.6564, 0.6327], ["Al", 0.9216, 0.7828, 0.5855], ["Al", 0.8672, 0.5925, 0.7861], ["Si", 0.5342, 0.8019, 0.2663], ["O", 0.1036, 0.1463, 0.5141], ["O", 0.8832, 0.7431, 0.8156], ["O", 0.1, 0.1687, 0.6056], ["O", 0.2276, 0.9515, 0.5117], ["O", 0.901, 0.5312, 0.3506], ["Al", 0.0131, 0.2413, 0.4916], ["O", 0.0288, 0.6415, 0.7762], ["Si", 0.812, 0.0111, 0.4208], ["O", 0.6947, 0.5815, 0.6479], ["O", 0.5417, 0.8707, 0.3159], ["Si", 0.7103, 0.6236, 0.5096], ["O", 0.2326, 0.5646, 0.4337], ["O", 0.195, 0.7262, 0.3795], ["Si", 0.5889, 0.9952, 0.5886], ["O", 0.108, 0.375, 0.6894], ["O", 0.3059, 0.7516, 0.8013], ["Si", 0.6188, 0.1812, 0.4107], ["O", 0.9363, 0.0996, 0.388], ["O", 0.9381, 0.1749, 0.5497], ["O", 0.4073, 0.6484, 0.2651], ["Al", 0.5372, 0.2094, 0.318], ["O", 0.6861, 0.3638, 0.3049], ["O", 0.3555, 0.9815, 0.1975], ["O", 0.7635, 0.4466, 0.8121], ["O", 0.1771, 0.8347, 0.6677], ["O", 0.7605, 0.6243, 0.5651], ["Si", 0.692, 0.0999, 0.4976], ["Si", 0.496, 0.4334, 0.3641], ["Al", 0.1933, 0.066, 0.4862], ["Si", 0.7617, 0.7754, 0.3023], ["O", 0.155, 0.0668, 0.6736], ["Si", 0.2291, 0.1836, 0.633], ["O", 0.5158, 0.0774, 0.5999], ["Si", 0.0385, 0.9794, 0.2608], ["Al", 0.4042, 0.3373, 0.7079], ["O", 0.0449, 0.7546, 0.564], ["O", 0.5404, 0.1153, 0.3642], ["O", 0.9293, 0.9294, 0.5619], ["O", 0.0616, 0.9651, 0.4506], ["Si", 0.4161, 0.5036, 0.792], ["O", 0.5427, 0.8773, 0.7378], ["Al", 0.5959, 0.3463, 0.8093], ["O", 0.3307, 0.2259, 0.4703], ["O", 0.5062, 0.845, 0.6103], ["O", 0.5261, 0.4564, 0.8064], ["O", 0.5749, 0.2861, 0.4257], ["O", 0.8088, 0.8763, 0.4364], ["Si", 0.4548, 0.5644, 0.538], ["O", 0.7749, 0.6384, 0.299], ["Si", 0.8402, 0.2201, 0.5774], ["Al", 0.2596, 0.2442, 0.3102], ["O", 0.5623, 0.5455, 0.908], ["O", 0.5652, 0.4574, 0.7203], ["H", 0.0379, 0.1044, 0.201], ["H", 0.2723, 0.9525, 0.2143], ["H", 0.6578, 0.228, 0.2045], ["H", 0.0096, 0.7968, 0.2218], ["H", 0.3564, 0.737, 0.8246], ["H", 0.9322, 0.778, 0.8436], ["H", 0.5171, 0.2597, 0.892], ["H", 0.5424, 0.6103, 0.9212]]}, "definitions": "The barrier for holes is the channel's valence edge less the insulator's, and that for electrons is the insulator's conduction edge less the channel's. By our own rule, the glass's valence edge passes over one filled level for every 20 anions, which in oxides usually puts it 0.2 to 0.7 eV under the highest, and with nitrogen can put it further. Its conduction edge passes over up to as many empty levels that are spread over fewer than ten atoms.", "run_times": ["r²SCAN and HSE06 on the channel in our DFT code, 2 runs (3 to 12 atoms): 10 to 58 s each on 16 vCPUs (AMD EPYC).", "melt, quench and vibrations of the glass with PET-MAD, 6 runs (112 atoms): 2,626 to 3,510 s each on 4 vCPUs (AMD EPYC).", "r²SCAN relaxation of the glass in our DFT code, 6 runs (112 atoms): 91 to 248 s each on 16 vCPUs (AMD EPYC, Intel Xeon).", "levels of the glass in our DFT code, once with HSE06 and twice with dielectric-dependent PBE0, 6 runs (112 atoms): 170 to 353 s each on 16 vCPUs (AMD EPYC, Intel Xeon).", "melt and quench of the film with PET-MAD, 16 runs (152 atoms): 1,633 to 2,027 s each on 4 vCPUs (AMD EPYC).", "relaxation of the sheet on the film with PET-MAD and D3, 16 runs (188 atoms): 135 to 854 s each on 4 vCPUs (AMD EPYC, Intel Xeon).", "r²SCAN+rVV10 relaxation of the stack in our DFT code, 16 runs (188 atoms): 65 to 359 s each on 16 vCPUs (AMD EPYC, Intel Xeon)."]}